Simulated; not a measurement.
{"film": "amorphous GeS₂", "gas": "O₂", "method": "Plane-wave PAW DFT in VASP 6.6.1, at Γ, in fixed periodic cells with one neutral molecule or atom of the gas. The learned potential PET-MAD-S 1.6, with D3, proposed the sites and paths, and chose the optimiser's steps. It knows no spin, so it was shown N₂ in place of O₂. The search can therefore miss places where O₂ takes an electron from the film or reacts with it. Any structure here was then relaxed on r²SCAN+rVV10's own forces, with a cutoff of 400 eV and VASP's standard PAW datasets for most non-metals. Those settings also gave the vibrations, and leave multiple bonds such as N₂'s about 1% too long. Energies are single points at those structures, with more accurate datasets and a cutoff of 600 eV, in r²SCAN+rVV10, rev-vdW-DF2, PBE0-D3(BJ) and r²SCAN. The last lacks long-range dispersion, and any of them may prefer another site or path than the first's. O₂ is held in its triplet. Energies have no zero-point or thermal term, unless they say so.", "cells": "The film is modelled by 6 periodic cells, with no surface, which were chosen from 10 for a low energy and a wide gap. First a learned NEP potential quenched them from the melt at a median of about 0.5 K/ps under 0.3 GPa, and the learned PET-MAD-S 1.6 annealed those. r²SCAN, in an earlier build of our DFT code, then aged each by keeping whichever of over 100 local disturbances lowered it, and r²SCAN+rVV10 relaxed it to zero stress. This case tried 5 of them, with their atoms relaxed again in VASP.", "check_against_measurements": "This case has no verdict of its own. r²SCAN+rVV10's medians, with zero-point energy, were compared with measurements by marks that were set beforehand. For He, Ne, H₂, O₂, Ar and N₂ in plain, melt-quenched amorphous SiO₂ they're 0.07 eV from silica glass's heats of solution on average, and five bind too strongly. That passes the mark of 0.1 eV, but is 64% of their mean size, so it shows little more than that they're small. SiO₂ of ordinary density that was built by bond switching does the same.", "known_errors": "These are in r²SCAN+rVV10, with percentages of the values' mean size. A case's cells scatter by 0.12 eV (33%) on average, as a standard deviation, so a median of five is itself rough. In cells of 22 films, nearly all of light elements, eight k-points, relaxing at the final settings, or single points in a second code (our DFT code) each moved the value by at most 0.006 eV (under 2%) on average, as did eight copies of the cell with one molecule, in the learned potential. A harder search from another seed found a site more than 0.05 eV lower in 1 of 30 cells, by 0.38 eV (57% of that one).", "film_alone": {"atoms_in_a_cell": {"Ge": 34, "S": 68}, "density_g_per_cm3": 2.72, "median_gap_at_Γ_eV": {"r²SCAN+rVV10": 1.5, "rev-vdW-DF2": 1.31, "PBE0-D3(BJ)": 2.79, "r²SCAN": 1.51}}, "definitions": "A cell's energy of solution is that of moving one molecule or atom from the vacuum to the lowest site found in that cell, and is negative where it binds. The gas has to stay whole, with no new covalent bond, though it may bind to a metal's ion, and H₂O, NH₃, HF and H₂ to any cation. The potential relaxed it from dozens of starts in each cell, and r²SCAN+rVV10 from the lowest few of those. A real film also has rare sites that cells so small lack, which could hold the first of a gas more tightly. The gas's vibrations are harmonic, with the film held. One whose force constant is negative or under 0.05 eV/Å² is listed as soft, and is raised to that wherever it's used. The film's strain energy is that of its atoms as they stand, with the gas taken away, minus the relaxed film's. Two of the film's atoms count as bonded up to 0.33 Å beyond their covalent radii's sum, but not a metal to a metal, Si or Ge, nor two cations that only share an edge. A bond is listed as broken or made only if their distance also changes by more than 0.5 Å.", "cells_with_a_value": 5, "free_gas_in_r²SCAN+rVV10": {"bonds_Å": [1.224], "wavenumbers_per_cm": [1640]}, "median_energy_of_solution_eV": {"r²SCAN+rVV10": -0.26, "rev-vdW-DF2": -0.22, "PBE0-D3(BJ)": -0.17, "r²SCAN": -0.05}, "methods_with_dispersion_agree": {"on_the_sign": true, "spread_eV": 0.09, "as_a_percent_of_r²SCAN+rVV10's": 35}, "r²SCAN+rVV10's_median_with_the_gas's_zero-point_energy_eV": -0.24, "by_cell": {"cell 1": {"energy_above_the_free_gas_eV": {"r²SCAN+rVV10": -0.26, "rev-vdW-DF2": -0.22, "PBE0-D3(BJ)": -0.14, "r²SCAN": -0.05}, "r²SCAN+rVV10": {"zero-point_energy_above_the_free_gas's_eV": 0.02, "gas's_wavenumbers_per_cm": [60, 60, 90, 100, 100, 1600], "gas's_bonds_Å": [1.227], "nearest_contacts_Å": "O···Ge 3.02, O···S 3.14, O···S 3.22, O···S 3.38, O···S 3.40, O···Ge 3.42", "gas's_Bader_charge": -0.06, "gas's_share_of_its_free_spin": 0.98, "from_its_centre_to_the_untouched_film's_nearest_atom_Å": 3.28, "film's_largest_move_Å": "S 0.14", "film's_strain_energy_eV": 0.01, "film's_bonds_changed": "none", "gas's_atoms_from_its_centre_Å": "O 0.47 -0.30 -0.25; O -0.47 0.30 0.25", "film's_atoms_within_4_Å_of_that_centre": "Ge -1.32 3.02 -0.74; S -2.14 -2.71 -0.11; S 0.02 -1.89 2.95; S 2.35 2.63 -0.08; S 0.45 -2.20 -2.75; S 0.82 1.60 3.08; S 3.26 -1.13 1.13; Ge -0.34 -3.51 -1.12; Ge 1.88 -2.62 1.98; S -2.90 2.57 0.99"}}, "cell 2": {"energy_above_the_free_gas_eV": {"r²SCAN+rVV10": -0.26, "rev-vdW-DF2": -0.23, "PBE0-D3(BJ)": -0.17, "r²SCAN": -0.06}, "r²SCAN+rVV10": {"zero-point_energy_above_the_free_gas's_eV": 0.02, "gas's_wavenumbers_per_cm": [40, 50, 60, 90, 100, 1620], "gas's_bonds_Å": [1.225], "nearest_contacts_Å": "O···S 3.15, O···S 3.18, O···S 3.30, O···S 3.34, O···S 3.42, O···S 3.47", "gas's_Bader_charge": -0.04, "gas's_share_of_its_free_spin": 0.99, "from_its_centre_to_the_untouched_film's_nearest_atom_Å": 3.28, "film's_largest_move_Å": "S 0.05", "film's_strain_energy_eV": 0.0, "film's_bonds_changed": "none", "gas's_atoms_from_its_centre_Å": "O 0.09 -0.61 0.01; O -0.09 0.61 -0.01", "film's_atoms_within_4_Å_of_that_centre": "S 0.97 1.18 2.94; S -2.80 -1.73 1.16; S -2.67 -0.87 -2.09; S -0.33 2.30 -2.65; S 3.41 -0.91 -0.14; Ge -2.58 -2.70 -0.86; S -3.15 1.98 1.25; S -0.63 -3.79 -1.02"}}, "cell 3": {"energy_above_the_free_gas_eV": {"r²SCAN+rVV10": -0.18, "rev-vdW-DF2": -0.14, "PBE0-D3(BJ)": -0.1, "r²SCAN": 0.03}, "r²SCAN+rVV10": {"zero-point_energy_above_the_free_gas's_eV": 0.02, "gas's_wavenumbers_per_cm": [30, 70, 80, 110, 120, 1600], "gas's_bonds_Å": [1.227], "nearest_contacts_Å": "O···S 3.09, O···S 3.10, O···S 3.28, O···S 3.28, O···S 3.32, O···S 3.42", "gas's_Bader_charge": -0.07, "gas's_share_of_its_free_spin": 0.98, "from_its_centre_to_the_untouched_film's_nearest_atom_Å": 3.1, "film's_largest_move_Å": "S 0.29", "film's_strain_energy_eV": 0.04, "film's_bonds_changed": "none", "gas's_atoms_from_its_centre_Å": "O -0.08 -0.57 0.21; O 0.08 0.57 -0.21", "film's_atoms_within_4_Å_of_that_centre": "S 2.24 0.58 2.46; S 1.08 -2.96 -1.36; S -2.42 -0.01 2.44; S 0.08 0.03 -3.44; Ge -0.29 -2.09 -2.87; S -2.33 -1.82 -2.04; S 0.55 3.53 0.57; Ge 2.39 2.54 1.39; Ge -2.15 0.18 -3.10; S -0.05 -2.95 2.52; S -2.82 1.90 -1.97"}}, "cell 4": {"energy_above_the_free_gas_eV": {"r²SCAN+rVV10": -0.26, "rev-vdW-DF2": -0.25, "PBE0-D3(BJ)": -0.21, "r²SCAN": -0.09}, "r²SCAN+rVV10": {"zero-point_energy_above_the_free_gas's_eV": 0.01, "gas's_wavenumbers_per_cm": ["soft", 30, 40, 50, 50, 1620], "gas's_bonds_Å": [1.226], "nearest_contacts_Å": "O···S 3.37, O···S 3.50, O···S 3.62, O···S 3.71, O···S 3.72, O···S 3.73", "gas's_Bader_charge": -0.02, "gas's_share_of_its_free_spin": 0.99, "from_its_centre_to_the_untouched_film's_nearest_atom_Å": 3.74, "film's_largest_move_Å": "S 0.02", "film's_strain_energy_eV": 0.0, "film's_bonds_changed": "none", "gas's_atoms_from_its_centre_Å": "O 0.20 -0.58 -0.04; O -0.20 0.58 0.04", "film's_atoms_within_4_Å_of_that_centre": "S 2.42 2.66 1.05; S -2.32 -1.03 2.79; S -0.04 -3.65 1.32; S 1.38 -1.65 3.32; S -1.20 1.79 -3.34"}}, "cell 5": {"energy_above_the_free_gas_eV": {"r²SCAN+rVV10": -0.27, "rev-vdW-DF2": -0.22, "PBE0-D3(BJ)": -0.23, "r²SCAN": -0.05}, "r²SCAN+rVV10": {"zero-point_energy_above_the_free_gas's_eV": 0.02, "gas's_wavenumbers_per_cm": [30, 60, 70, 90, 110, 1600], "gas's_bonds_Å": [1.227], "nearest_contacts_Å": "O···S 3.29, O···S 3.36, O···S 3.38, O···S 3.55, O···S 3.56, O···S 3.56", "gas's_Bader_charge": -0.05, "gas's_share_of_its_free_spin": 0.98, "from_its_centre_to_the_untouched_film's_nearest_atom_Å": 2.77, "film's_largest_move_Å": "S 1.08", "film's_strain_energy_eV": 0.02, "film's_bonds_changed": "none", "gas's_atoms_from_its_centre_Å": "O 0.14 0.42 0.42; O -0.14 -0.42 -0.42", "film's_atoms_within_4_Å_of_that_centre": "S -2.72 0.00 1.97; S 3.41 -0.01 -0.25; S 2.10 -2.73 0.62; S 0.09 2.16 -2.87; S 1.97 -1.80 2.50; S -3.24 0.70 -1.79; Ge 3.34 -0.08 1.96; Ge -1.98 2.78 -1.94; S 2.10 3.36 -0.14"}}}, "run_times": ["r²SCAN+rVV10 relaxation and vibrations of the free gas, in VASP (2 atoms): 442 s on 16 vCPUs (AMD EPYC).", "single points in r²SCAN+rVV10, then rev-vdW-DF2, then r²SCAN, then PBE0-D3(BJ), in VASP, 16 runs (2 to 104 atoms): 340 to 15,641 s each on 16 vCPUs (AMD EPYC, Intel Xeon).", "r²SCAN+rVV10 relaxation of the film alone, in VASP, 11 runs (102 atoms): 525 to 2,447 s each on 16 vCPUs (AMD EPYC, Intel Xeon).", "the search for sites and paths with the learned potential PET-MAD-S 1.6, 5 runs (104 atoms): 2,600 to 5,586 s each on 16 vCPUs (AMD EPYC, Intel Xeon).", "r²SCAN+rVV10 relaxation of the gas at a site, in VASP, 19 runs (104 atoms): 1,110 to 6,100 s each on 16 vCPUs (AMD EPYC, Intel Xeon).", "r²SCAN+rVV10 search for the saddle at a top, in VASP, 34 runs (104 atoms): 1,981 to 23,779 s each on 16 vCPUs (AMD EPYC, Intel Xeon).", "r²SCAN+rVV10 relaxations from both sides of the highest top, in VASP, 5 runs (104 atoms): 7,563 to 25,971 s each on 16 vCPUs (AMD EPYC, Intel Xeon).", "single points in r²SCAN+rVV10, in VASP, 10 runs (102 atoms): 640 to 1,415 s each on 16 vCPUs (AMD EPYC, Intel Xeon).", "r²SCAN+rVV10 vibrations of the gas in the held film, in VASP, 10 runs (104 atoms): 2,983 to 7,529 s each on 16 vCPUs (AMD EPYC, Intel Xeon)."]}